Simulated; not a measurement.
{"formula": "C34H24F6MnN4O8", "space_group": "P-1", "property": "relaxed structure and formation energy", "method": {"name": "r²SCAN+rVV10", "program": "dft", "known_error": "On molecular and organic crystals with hydrogen in our tests, none with a Hubbard U, it put 14 formation energies 0.1 eV per atom below their measured enthalpies, and made volumes 5% too small, on average. Its competing phases and elements may have used any of our builds. Put on one zero, their energies agreed within 0.13 meV per atom in nine of ten, but about one magnetic run in fifty ended in another state."}, "notes": ["The hull is built from a list of measured and predicted phases of these elements, in the same method. Most of those were relaxed by a learned potential and then loosely by DFT, which in a few left the potential's cell as it was.", "In our tests the cohesive energies of 22 transition metals missed by 0.4 eV per atom on average, and a compound carries its elements' errors in proportion.", "The formation energy leaves out zero-point energy, which matters with so much hydrogen.", "The cohesive energy is relative to free atoms, and not to free molecules.", "An organic compound can lie far above the hull and still keep, since its bonds change only over high barriers.", "The groups are judged by their atoms' distances, and leave out bonds to metals.", "A label such as N1 counts that element's sites, in the structure's order.", "Our list of phases has no other structure of this formula, so none was compared.", "Without a U, the gap in r²SCAN+rVV10 of a compound with moments on an open d shell can be several times too narrow.", "r²SCAN+rVV10 can choose the wrong magnetic order, or give one to a crystal that really has none."], "caution": "Some of these results are doubtful; see the notes after them.", "structure": {"cell": {"a": 6.853, "b": 8.218, "c": 13.623, "alpha": 78.5, "beta": 84.56, "gamma": 80.77}, "sites": [["N", "2i", 0.0243, 0.7529, 0.1122], ["N", "2i", 0.2554, -0.0057, 0.4595], ["H", "2i", 0.0387, 0.1268, 0.7674], ["H", "2i", 0.0369, 0.6164, 0.361], ["H", "2i", 0.0907, 0.609, 0.0027], ["H", "2i", 0.1266, 0.1296, 0.2226], ["H", "2i", 0.1724, 0.3419, 0.1188], ["H", "2i", 0.215, 0.4092, 0.4481], ["H", "2i", 0.2217, 0.8723, 0.3454], ["H", "2i", 0.2894, 0.1384, 0.5624], ["H", "2i", 0.2892, 0.809, 0.5263], ["H", "2i", 0.3611, 0.1063, 0.0555], ["H", "2i", 0.3587, 0.9234, 0.0403], ["H", "2i", 0.4397, 0.4483, 0.9282], ["Mn", "1a", 0, 0, 0], ["C", "2i", 0.011, 0.7524, 0.211], ["C", "2i", 0.0539, 0.6079, 0.2822], ["C", "2i", 0.0796, 0.6055, 0.0829], ["C", "2i", 0.1122, 0.4534, 0.2518], ["C", "2i", 0.1236, 0.4552, 0.1487], ["C", "2i", 0.1607, 0.2955, 0.3239], ["C", "2i", 0.1646, 0.1399, 0.2962], ["C", "2i", 0.2073, 0.2943, 0.4219], ["C", "2i", 0.214, -0.0055, 0.3656], ["C", "2i", 0.2522, 0.1424, 0.4865], ["C", "2i", 0.325, 0.7866, 0.8916], ["C", "2i", 0.3284, 0.7322, 0.7162], ["C", "2i", 0.3409, 0.6284, 0.6454], ["C", "2i", 0.362, 0.6726, 0.8166], ["C", "2i", 0.3901, 0.4567, 0.6822], ["C", "2i", 0.4119, 0.5002, 0.8503], ["C", "2i", 0.4229, 0.3948, 0.7823], ["O", "2i", 0.1621, 0.8837, 0.887], ["O", "2i", 0.2756, 0.0193, 0.0633], ["O", "2i", 0.3061, 0.6806, 0.5492], ["O", "2i", 0.4483, 0.7717, 0.9567], ["F", "2i", 0.2845, 0.8987, 0.682], ["F", "2i", 0.3988, 0.3492, 0.6193], ["F", "2i", 0.4641, 0.2276, 0.8115]], "relaxed_in": "r²SCAN+rVV10", "before_relaxation": {"source": "a measured one from the Crystallography Open Database", "space_group": "P-1", "cell": {"a": 7.071, "b": 8.294, "c": 13.986, "alpha": 79.2, "beta": 88.34, "gamma": 79.83}, "sites": [["N", "2i", 0.0323, 0.7566, 0.1136], ["N", "2i", 0.2524, 0.01, 0.4642], ["H", "2i", 0.0164, 0.1394, 0.7713], ["H", "2i", 0.053, 0.6264, 0.3446], ["H", "2i", 0.0885, 0.602, 0.0238], ["H", "2i", 0.1596, 0.1443, 0.2376], ["H", "2i", 0.1597, 0.361, 0.1331], ["H", "2i", 0.1919, 0.4067, 0.4451], ["H", "2i", 0.2384, 0.9073, 0.3512], ["H", "2i", 0.2601, 0.1611, 0.5535], ["H", "2i", 0.274, 0.7973, 0.544], ["H", "2i", 0.3355, 0.1075, 0.0531], ["H", "2i", 0.3528, 0.9491, 0.0395], ["H", "2i", 0.4276, 0.4568, 0.9132], ["Mn", "1a", 0, 0, 0], ["C", "2i", 0.021, 0.7586, 0.209], ["C", "2i", 0.0622, 0.6174, 0.2793], ["C", "2i", 0.0822, 0.6075, 0.0896], ["C", "2i", 0.1171, 0.4619, 0.2545], ["C", "2i", 0.1251, 0.4611, 0.1551], ["C", "2i", 0.1646, 0.3068, 0.3272], ["C", "2i", 0.1801, 0.1522, 0.3018], ["C", "2i", 0.1977, 0.3064, 0.4236], ["C", "2i", 0.2257, 0.0096, 0.371], ["C", "2i", 0.2397, 0.1572, 0.4886], ["C", "2i", 0.313, 0.784, 0.8943], ["C", "2i", 0.3175, 0.7371, 0.7207], ["C", "2i", 0.3377, 0.6397, 0.6498], ["C", "2i", 0.3486, 0.6745, 0.8184], ["C", "2i", 0.3911, 0.4693, 0.6825], ["C", "2i", 0.4035, 0.5031, 0.8479], ["C", "2i", 0.4213, 0.4045, 0.7793], ["O", "2i", 0.1454, 0.8687, 0.8942], ["O", "2i", 0.2747, 0.0272, 0.0588], ["O", "2i", 0.3067, 0.6957, 0.5541], ["O", "2i", 0.4427, 0.7766, 0.9538], ["F", "2i", 0.2679, 0.9047, 0.6899], ["F", "2i", 0.4119, 0.3673, 0.6172], ["F", "2i", 0.4709, 0.2369, 0.8054]]}}, "values": {"formation_energy_eV_per_atom": -0.404, "energy_above_hull_meV_per_atom": 291, "cohesive_energy_eV_per_atom": 5.19, "band_gap_eV": 1.06, "gap_is_direct": false, "least_direct_gap_eV": 1.11, "density_g_per_cm3": 1.76, "volume_Å3_per_atom": 9.62, "magnetic_order": "ferromagnetic", "kind_of_order_is_decided_in_this_method": false, "net_moment_μB_per_formula_unit": 5.0, "covalent_groups_of_non_metals_per_formula_unit": {"C10H8N2": 2, "C7H2F3O3": 2, "H2O": 2}, "dimensions_of_bonding": 0, "is_polar": false, "nearest_neighbours_Å": {"H–O": 0.98, "H–C": 1.08, "C–O": 1.26, "C–F": 1.34, "N–C": 1.34, "C–C": 1.38, "Mn–O": 2.11}, "neighbours": {"N1": "2 C at 1.34 Å (117° apart) and 1 Mn at 2.28 Å", "N2": "2 C at 1.34 Å (118° apart)", "H1, H2, H3, H4, H5, H6, H7, H8 and H12": "1 C at 1.08 to 1.09 Å", "H9": "1 O at 1.03 Å, facing 1 N at 1.60 Å (O–H···N 163°)", "H10": "1 O at 0.98 Å, facing 1 O at 1.75 Å (O–H···O 169°)", "H11": "1 O at 0.98 Å, facing 1 O at 1.85 Å (O–H···O 157°)", "Mn": "4 O (2 at 2.11 and 2 at 2.19 Å) and 2 N at 2.28 Å [MnO₄N₂ octahedron, angles 82 to 98°]", "C1, C3, C9 and C10": "1 H at 1.08 to 1.09 Å, 1 N at 1.34 Å and 1 C at 1.38 to 1.39 Å (N–C–C 123 to 124°)", "C2, C5, C7, C8 and C16": "1 H at 1.08 Å and 2 C at 1.38 to 1.40 Å (C–C–C 118 to 120°)", "C4, C6 and C14": "3 C at 1.39 to 1.50 Å", "C11": "2 O at 1.26 Å (125° apart) and 1 C at 1.50 Å", "C12, C15 and C17": "1 F at 1.34 to 1.35 Å and 2 C at 1.38 to 1.40 Å", "C13": "1 O at 1.33 Å and 2 C at 1.40 Å", "O1": "1 C at 1.26 Å and 1 Mn at 2.11 Å (C–O–Mn 129°)", "O2": "2 H at 0.98 Å (105° apart) and 1 Mn at 2.19 Å", "O3": "1 H at 1.03 Å and 1 C at 1.33 Å", "O4": "1 C at 1.26 Å", "F1, F2 and F3": "1 C at 1.34 to 1.35 Å"}, "lowest_mixture_of_other_formulas": [{"formula": "C", "share_of_atoms": 0.416}, {"formula": "NH4HCO3", "space_group": "Pccn", "share_of_atoms": 0.26, "formation_energy_eV_per_atom": -0.965, "structure_is_from": "the Materials Project"}, {"formula": "NH4MnF3", "space_group": "Pnma", "share_of_atoms": 0.117, "formation_energy_eV_per_atom": -1.636, "structure_is_from": "the Materials Project"}, {"formula": "NH4HF2", "space_group": "Pmna", "share_of_atoms": 0.104, "formation_energy_eV_per_atom": -1.183, "structure_is_from": "the Materials Project"}, {"formula": "(H3O)F", "space_group": "Pnma", "share_of_atoms": 0.065, "formation_energy_eV_per_atom": -1.363, "structure_is_from": "the Materials Project"}, {"formula": "H2O", "space_group": "R-3", "share_of_atoms": 0.039, "formation_energy_eV_per_atom": -1.067, "structure_is_from": "the Materials Project"}], "energy_above_that_mixture_meV_per_atom": 291}, "measured": ["Measured at 298 K: a = 7.071 Å, b = 8.294 Å, c = 13.986 Å, α = 79.20°, β = 88.34° and γ = 79.83° (Min and Yang, Acta Crystallographica E, 2011; COD 2232926). The relaxed volume is 6.6% smaller. In the measured cell, the relaxed fractional coordinates put every atom but H within 0.20 Å of its measured place, and every H within 0.37 Å. A measured place of H is often rough, above all where it was found with X-rays, which hardly see H and put it too near the atom that it is bonded to."], "notes_on_the_results": {"notes": ["DFT reaches this structure both by itself and after a learned potential has taken the relaxation's first steps. No distortion of lower symmetry was looked for, except any that an order of spins or orbitals brings, so the crystal may be unstable against one.", "Another state ties with parallel spins, which are shown by convention.", "The lowest orders that were compared lie within 1 meV per magnetic atom of each other, so in this method the crystal would order only below about 10 K, if at all, unless other pairs of spins couple more strongly.", "Its volume ends 7% smaller than in the measured structure from which it began. The calculation leaves out thermal and zero-point expansion.", "The strongest bonds, judged by their lengths, form separate MnC₃₄O₈N₄H₂₄F₆ groups, and the shortest contact between those is N–H at 1.60 Å. Between atoms other than H it is N–O at 2.61 Å.", "The formation energy is relative to N₂ molecules, H₂ molecules, antiferromagnetic δ-Mn (lower in r²SCAN+rVV10 than its usual form), graphite, O₂ molecules and F₂ molecules.", "The magnetic order is undecided, since the lowest states are too close to rank with confidence.", "The band gap runs from the top of the valence bands at the zone-boundary point k = (0.5, 0, 0.5) in the majority spin to the bottom of the conduction bands at the zone-boundary point k = (0.5, 0, 0) in the other. At their nearest, the two edges' k-points lie 0.24 Å⁻¹ apart. The least direct gap within one spin lies at a point near k = (−0.45, 0.32, 0.03). Here k is in the reciprocal axes of the conventional cell."]}, "run_times": {"relaxation_and_ground_state": ["The learned potential PET-OMat, first guess at the structure, which DFT may not use (77 atoms): 49 s on 4 vCPUs (AMD EPYC).", "r²SCAN+rVV10 single point, 18 runs (spin-polarised): from 9 s (77 atoms, 12 k-points, light settings) to 2.0 min (77 atoms, 64 k-points) on 16 vCPUs, summing to 8.6 min.", "r²SCAN+rVV10 relaxation, 6 runs (spin-polarised): from 29 s (77 atoms, 12 k-points, 2 steps) to 3.0 min (154 atoms, 32 k-points, 2 steps) on 16 vCPUs (Intel Xeon), summing to 9.8 min.", "r²SCAN+rVV10 single point with band energies, 2 runs (77 atoms, 64 k-points, spin-polarised): 2.2 min (bands at 44 k-points) and 2.5 min (bands at 94 k-points) on 16 vCPUs (Intel Xeon).", "Together these used 6.2 vCPU-hours."]}}